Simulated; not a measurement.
{"formula": "ErNi3Al9", "space_group": "R32", "property": "electric field gradients and quadrupole couplings", "method": {"name": "r²SCAN", "program": "our DFT code", "known_error": "In our tests on 74 crystals, 83 quadrupole couplings of various elements lay typically 10% from the measured ones, and within 25% four times in five, though small ones can be far off."}, "notes": ["The gradients are for atoms at rest. Vzz is the tensor's principal value of largest size. A coupling is the size of eQVzz/h, for the isotope's tabulated quadrupole moment Q (Stone, IAEA, INDC(NDS)-0833, 2021). A site's number counts its element's sites in the structure's order.", "The gradient at Ni is less sure than the known error says. In our repeats of gradients over 0.3 × 10²¹ V/m² that passed our other checks, our DFT code's and VASP's sizes differed by over a quarter at 17 of 48 sites of Ni and 12 of 44 of Ir, against 4% of all others.", "In our tests on five metals of lanthanides with 4f in the core, each relaxed in both codes, our DFT code's and VASP's gradients at atoms other than the lanthanide and Pt differed by up to a quarter, and small ones and their asymmetries by more.", "Any hyperfine field from the 4f moments of Er is left out.", "The remaining notes are on the crystal's structure and ground state.", "Er is calculated as trivalent, with its 4f electrons held in the core, so their moment and levels are left out. Its PAW file is pslibrary's, regenerated with an added f projector that was set by agreement with VASP."], "caution": "Some of these results are doubtful; see the notes after them.", "values": {"sites": {"Er": {"Vzz_1e21_V_per_m2": null}, "Ni": {"Vzz_1e21_V_per_m2": 0.8, "asymmetry": 0.38, "isotope": "61Ni", "quadrupole_coupling_size_MHz": 3.12, "highest_NQR_line_MHz": 1.6}, "Al1": {"Vzz_1e21_V_per_m2": 0.26, "asymmetry": 0.0, "Vzz_axis": "along c (towards a neighbouring Al)", "isotope": "27Al", "quadrupole_coupling_size_MHz": 0.909, "highest_NQR_line_MHz": 0.273}, "Al2": {"Vzz_1e21_V_per_m2": 0.05, "asymmetry": 0.0, "Vzz_axis": "along c", "isotope": "27Al", "quadrupole_coupling_size_MHz": 0.188, "highest_NQR_line_MHz": 0.057}, "Al3": {"Vzz_1e21_V_per_m2": 1.28, "asymmetry": 0.0, "Vzz_axis": "along c (towards a neighbouring Al)", "isotope": "27Al", "quadrupole_coupling_size_MHz": 4.54, "highest_NQR_line_MHz": 1.36}, "Al4": {"Vzz_1e21_V_per_m2": -5.45, "asymmetry": 0.01, "Vzz_axis": "along c (towards a neighbouring Ni)", "isotope": "27Al", "quadrupole_coupling_size_MHz": 19.3, "highest_NQR_line_MHz": 5.8}, "Al5": {"Vzz_1e21_V_per_m2": 1.71, "asymmetry": 0.15, "Vzz_axis": "at right angles to c", "isotope": "27Al", "quadrupole_coupling_size_MHz": 6.08, "highest_NQR_line_MHz": 1.82}, "Al6": {"Vzz_1e21_V_per_m2": 3.52, "asymmetry": 0.09, "Vzz_axis": "along c", "isotope": "27Al", "quadrupole_coupling_size_MHz": 12.5, "highest_NQR_line_MHz": 3.73}}}, "structure": {"cell": {"a": 7.23, "c": 27.18}, "sites": [["Er", "6c", 0, 0, 0.1668], ["Ni", "18f", 0, 0.34, 0.5817], ["Al", "6c", 0, 0, 0.0522], ["Al", "6c", 0, 0, 0.2815], ["Al", "6c", 0, 0, 0.3873], ["Al", "9d", 0.3342, 0, 0], ["Al", "9e", 0.2091, 0, 0.5], ["Al", "18f", 0, 0.67, 0.4328]], "relaxed_in": "r²SCAN", "starting_structure": "a measured one from the Crystallography Open Database"}, "ground_state": {"method": "r²SCAN", "program": "our DFT code", "energy_above_hull_meV_per_atom": 0, "magnetic_order_without_4f_moments": "none"}, "notes_on_the_results": {"notes": ["In 10²¹ V/m², Vzz comes out as −0.56 (asymmetry 0.00) at Er. That isn't given as a value, since the 4f electrons are frozen as a round shell, which leaves out their own gradient.", "At Al2, a coarser mesh of k-points changes the gradient by 10%.", "By Löwdin's projections, Al4's p orbital along the axis of Vzz holds 0.88 electrons, and the two across it 0.59 each on average; Al5's p orbital along the axis of Vzz holds 0.69 electrons, and the two across it 0.79 each on average; Al6's p orbital along the axis of Vzz holds 0.62 electrons, and the two across it 0.82 each on average. These counts move charge from anions to cations, so they compare only between sites with like neighbours, and to about 0.03 electron. In our tests such counts followed large changes of a gradient, but not always those of about 10%.", "At Ni, a coarser mesh of k-points may change the gradient by up to a quarter, or by 0.04 × 10²¹ V/m² where it is small."]}, "run_times": {"this_property": ["Our DFT code, r²SCAN single point with electric field gradients, 2 runs (26 atoms): 20 s (245 k-points) and 30 s (196 k-points) on 16 vCPUs (AMD EPYC).", "Our DFT code, r²SCAN single point (26 atoms, 245 k-points): 30 s on 16 vCPUs (AMD EPYC).", "Together these used 21 vCPU-minutes."]}}